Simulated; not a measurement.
{"formula": "Mg2RhIn", "space_group": "I-4m2", "property": "relaxed structure and formation energy", "method": {"name": "r²SCAN", "program": "dft", "known_error": "On alloys and other crystals with few anions or none in our tests, it missed measured formation enthalpies by 0.05 eV per atom and volumes by 1.5% on average. Its competing phases and elements may have used any of our builds. Put on one zero, their energies agreed within 0.13 meV per atom in nine of ten, but about one magnetic run in fifty ended in another state."}, "notes": ["A learned potential took the relaxation's first steps, and DFT finished it. No distortion of lower symmetry was looked for, except any that an order of spins or orbitals brings, so the crystal may be unstable against one.", "The hull is built from a list of measured and predicted phases of these elements, in the same method. Most of those were relaxed by a learned potential and then loosely by DFT, which in a few left the potential's cell as it was.", "In our tests the cohesive energies of 22 transition metals missed by 0.4 eV per atom on average, and a compound carries its elements' errors in proportion.", "The states at the Fermi level are averaged over about 0.1 eV.", "A label such as Mg1 counts that element's sites, in the structure's order.", "The formation energy is relative to hcp Mg, fcc Rh and tetragonal In."], "structure": {"cell": {"a": 4.077, "c": 8.437}, "sites": [["Mg", "2a", 0, 0, 0], ["Mg", "2c", 0, 0.5, 0.25], ["Rh", "2b", 0, 0, 0.5], ["In", "2d", 0, 0.5, 0.75]], "relaxed_in": "r²SCAN", "before_relaxation": {"source": "a calculated one from the Alexandria database", "space_group": "I-4m2", "cell": {"a": 4.116, "c": 8.474}, "sites": [["Mg", "2a", 0, 0, 0], ["Mg", "2c", 0, 0.5, 0.25], ["Rh", "2b", 0, 0, 0.5], ["In", "2d", 0, 0.5, 0.75]]}}, "values": {"formation_energy_eV_per_atom": -0.382, "energy_above_hull_meV_per_atom": 46, "cohesive_energy_eV_per_atom": 3.2, "band_gap_eV": 0.0, "states_at_fermi_level_per_eV_per_atom": 0.33, "unenhanced_sommerfeld_coefficient_mJ_per_K2_per_mol_of_atoms": 0.78, "density_g_per_cm3": 6.31, "volume_Å3_per_atom": 17.53, "magnetic_order": "none", "dimensions_of_bonding": 3, "is_polar": false, "nearest_neighbours_Å": {"Mg–In": 2.88, "Mg–Rh": 2.88}, "neighbours": {"Mg1": "4 Rh at 2.88 Å, 4 Mg at 2.93 Å and 4 In at 2.93 Å [cuboctahedron]", "Mg2": "4 In at 2.88 Å, 4 Mg at 2.93 Å and 4 Rh at 2.93 Å [cuboctahedron]", "Rh": "8 Mg (4 at 2.88 and 4 at 2.93 Å) and 4 In at 2.93 Å [cuboctahedron]", "In": "8 Mg (4 at 2.88 and 4 at 2.93 Å) and 4 Rh at 2.93 Å [cuboctahedron]"}, "lowest_mixture_of_other_formulas": [{"formula": "Mg3RhIn", "space_group": "Cmcm", "share_of_atoms": 0.625, "formation_energy_eV_per_atom": -0.377, "structure_is_by_analogy": true}, {"formula": "MgRhIn", "space_group": "P4_2/mmc", "share_of_atoms": 0.375, "formation_energy_eV_per_atom": -0.513, "structure_is_from": "Alexandria"}], "energy_above_that_mixture_meV_per_atom": 46}, "notes_on_the_results": {"notes": ["Another structure of this formula, one from Alexandria in space group P6_3/mmc, lies 20 meV per atom below the crystal. That structure has a formation energy of −0.402 eV per atom and 19.2 Å³ per atom, and is listed with 8 atoms in its primitive cell. On its own mesh of k-points, that structure's gap is zero in r²SCAN.", "No lower state came from starting with parallel or opposed spins."]}, "run_times": {"relaxation_and_ground_state": ["The learned potential PET-MAD, first guess at the structure, which DFT may not use (4 atoms): 11 s on 4 vCPUs (AMD EPYC).", "r²SCAN single point, 7 runs: from 9 s (4 atoms, 432 k-points, light settings) to 28 s (8 atoms, 216 k-points, spin-polarised, light settings) on 4 vCPUs (Intel Xeon), summing to 1.8 min.", "r²SCAN single point (8 atoms, 288 k-points, spin-polarised, light settings): 11 s on 16 vCPUs (Intel Xeon).", "r²SCAN relaxation (4 atoms, 600 k-points, 5 steps): 20 s on 4 vCPUs (Intel Xeon).", "r²SCAN relaxation (4 atoms, 3,200 k-points, 4 steps): 16 s on 16 vCPUs (Intel Xeon).", "r²SCAN single point with band energies (4 atoms, 600 k-points, bands at 278 k-points): 27 s on 4 vCPUs (Intel Xeon).", "Together these used 18 vCPU-minutes."]}}